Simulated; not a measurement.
{"subject": "Diffusion of one Cu adatom on Cu(111) under 3% of biaxial compression", "series": ["Adatoms on Cu(111) under 3% of biaxial compression, in which the adatom changes", "Cu adatoms on Cu(111), under strain, in which the biaxial strain changes"], "substrate": "The cell has Cu₆₄ and one adatom, in 9.77 × 9.77 Å at 60°, and is 21.7 Å high. It was cut from the fcc crystal (a = 3.561 Å in r²SCAN+rVV10), with close-packed rows along x, and its lowest 32 atoms are held. The clean slab was relaxed in each semilocal method, also from one random shake, which found nothing lower by over 0.02 eV. No other reconstruction was tried, whatever the real face does.", "method": {"r²SCAN+rVV10": "Plane-wave PAW in our DFT code, with a cutoff of 450 eV (the middle of a smooth one), 3 × 3 k-points centred on Γ, Gaussian smearing of 0.15 eV extrapolated to zero, and a dipole correction. Sites and saddles were run without spin, unless a test of each found a lower magnetic state. Each site and saddle is converged to 0.03 eV/Å on DFT's own forces, and each saddle's DFT curvature along its path is negative or nearly zero, unless a doubt says otherwise. Forces had an SCF tolerance of 1e-6 eV an atom, which is looser than the default. Each energy had the default, and the program's search for lower electronic states.", "PBEsol": "Converged in the same way at its own lattice constant (+0.1%), with a cutoff of 420 eV. Its points began at r²SCAN+rVV10's, and it had no search of its own for other sites or paths.", "RPBE": "Converged in the same way at its own lattice constant (+3.2%), with a cutoff of 420 eV. Its points began at r²SCAN+rVV10's, and it had no search of its own for other sites or paths.", "search": "The learned potential PET-MAD-S v1.6.0, corrected to this case's 9 r²SCAN+rVV10 points, proposed the structures. From 6 unlike places it found 2 sites and traced 1 path between sites, and 4 exchanges with one surface atom, of which DFT followed the lowest if it came within about 0.6 eV of the hops. Every energy here is DFT's, but which sites a saddle joins, and the stability of each point in other directions, rest on that corrected potential.", "left_out": "The energies have no zero-point or thermal part, and no spin–orbit coupling. The cell is neutral, and the surface has no defects but those named."}, "known_errors": ["No measurement on a strained, capped, alloyed or partly covered metal was compared. Against 87 measured barriers on flat faces, mostly of metals, r²SCAN+rVV10's median error is 26% (0.08 eV), more often too high than too low, which misses our mark of 20%. Between cases that share an adatom or a substrate and differ by over 0.1 eV, it has the right order in 169 of 186 pairs, with a mean error of 47% of the mean difference. The measurements have errors too, and those of different laboratories sometimes differ severalfold. On the 67 that all three have, the median errors are 25% in r²SCAN+rVV10, 26% in PBEsol and 19% in RPBE.", "Against 26 measured adsorption energies of metal atoms, nearly all on metals, r²SCAN+rVV10's median error is 26% (0.53 eV; always guessing the measured median gives 15%), and it binds too strongly in 21. That misses our mark of 10%.", "A harder search from other starts, begun on another potential, was made for 24 random cases of this sort. It changed none of 31 barriers by over 0.03 eV, and 2 more had a value in only one of the searches. Rearranged structures are only met by chance, and it met one over 0.1 eV below the usual search's lowest in 1 of those cases. In one its lowest site was 1.6 eV (20%) higher.", "In 15 random cases on flat metals, two more layers with a finer k-mesh and more vacuum changed barriers by a mean of 0.01 eV (2% of their mean size) and at most 0.03 eV, and adsorption energies by a mean of 0.04 eV (1% or less of their mean size) and at most 0.14 eV. In 1 case the larger cell gave no barrier. In one more the two cells' lowest sites were unlike structures, 2.8 eV apart.", "In 11 random cases on flat metals, a wider cell changed barriers by a mean of 0.01 eV (3% of their mean size) and at most 0.07 eV, and adsorption energies by a mean of 0.04 eV (1% of their mean size) and at most 0.11 eV. In one more the two cells' lowest sites were unlike structures, 1.1 eV apart."], "meanings": "An adsorption energy is from the clean slab and the free atom, and is negative where the atom binds. A barrier for hopping is the highest saddle on the lowest route that was found from the adatom's lowest site to a copy of it, less that site's energy. A structure counts as rearranged, and not as a site, if an atom of the slab has left its place, or if the adatom lies over 2 Å below where it would touch the slab from above (by covalent radii).", "energies_eV": {"barrier for hopping, in the easiest direction": {"r²SCAN+rVV10": 0.041, "PBEsol": 0.042, "RPBE": 0.038}, "adsorption energy": {"r²SCAN+rVV10": -3.185, "PBEsol": -3.095, "RPBE": -2.261}}, "agreement_between_methods": ["The barrier for hopping spans 0.004 eV among these 3 methods, or 10% of their mean size.", "The adsorption energy spans 0.924 eV among these 3 methods, or 32% of their mean size.", "They agree on the sign of each energy that more than one of them gives."], "second_code": "r²SCAN+rVV10 single points in VASP, on our DFT code's structures in that functional, at 600 eV and with its own PAW datasets, put the barrier for hopping in the easiest direction at 0.042 eV. That is +0.001 eV (+3%) from our DFT code's, and VASP's largest force on a free atom is 0.02 eV/Å.", "rates_per_second": {"about": "At 25, 100, 250 and 400 °C, for crossing one copy of that saddle from the site that its barrier counts from, by transition-state theory with no tunnelling or recrossing. Every method takes r²SCAN+rVV10's prefactors, which treat the adatom alone, on a held slab, as a quantum harmonic oscillator. The prefactors haven't been checked against measurements, and an error of 0.1 eV in a barrier changes a rate 49-fold at 25 °C and 5.6-fold at 400 °C.", "hopping, in the easiest direction": {"prefactor": "1.9e12, 1.9e12, 1.9e12, 1.9e12 (from vibrations of 2.6, 2.6 and 5.9 THz at the site, and 3.4 and 6.0 THz across the saddle)", "note": "The barrier is under 3 kT from 25 °C in r²SCAN+rVV10, PBEsol and RPBE. The motion is then no longer by separate hops, and the rate is only a scale.", "r²SCAN+rVV10": "3.9e11, 5.4e11, 7.7e11, 9.5e11", "PBEsol": "3.8e11, 5.2e11, 7.6e11, 9.3e11", "RPBE": "4.4e11, 5.9e11, 8.3e11, 1.0e12", "fastest_over_slowest": "1.2, 1.1, 1.1, 1.1"}}, "routes_in_r²SCAN+rVV10": {"barrier for hopping, in the easiest direction": "Routes of this height span the whole plane. On the corrected potential one of them has 2 moves, of 1.4 and 1.4 Å, and advances by (-2.4, 0.0) Å."}, "sites_and_saddles_in_r²SCAN+rVV10": {"lowest site": {"place": "an fcc hollow (above no atom of the second layer)", "nearest_neighbours_A": "3 Cu at 2.35", "height_over_the_clean_slab's_outermost_atom_A": 1.83, "most_displaced_atom_of_the_slab": "Cu, by 0.04 Å", "adatom's_Bader_charge_e": 0.09, "adatom's_Hirshfeld_moment_muB": 0.0, "change_in_the_work_function_eV": -0.58, "atoms_around_the_adatom_A": "Cu 0.00 0.00 0.00; Cu 1.24 -0.72 -1.86; Cu 0.00 1.43 -1.86; Cu -1.24 -0.72 -1.86; Cu 2.44 1.41 -1.80; Cu 0.00 -2.82 -1.81; Cu -2.44 1.41 -1.81; Cu 2.45 -2.83 -1.84; Cu 3.67 -0.71 -1.84; Cu 1.22 3.53 -1.84; Cu -1.22 3.53 -1.84; Cu -2.45 -2.83 -1.84; Cu -3.67 -0.71 -1.84; Cu 1.22 0.71 -3.93; Cu 0.00 -1.41 -3.93; Cu -1.22 0.71 -3.93"}, "saddle of the hop": {"energy_over_the_lowest_site_eV": 0.041, "place": "a bridge", "nearest_neighbours_A": "2 Cu at 2.30, 1 Cu at 2.66, 1 Cu at 2.74", "height_over_the_clean_slab's_outermost_atom_A": 1.82, "most_displaced_atom_of_the_slab": "Cu, by 0.11 Å", "adatom's_Bader_charge_e": 0.09, "adatom's_Hirshfeld_moment_muB": 0.0, "change_in_the_work_function_eV": -0.57, "adatom's_rough_share_of_the_motion_along_the_path": 0.99, "atoms_around_the_adatom_A": "Cu 0.00 0.00 0.00; Cu 0.68 1.08 -1.91; Cu -0.60 -1.12 -1.91; Cu -1.76 1.01 -1.72; Cu 1.84 -1.06 -1.73; Cu -0.57 3.16 -1.81; Cu -3.02 -1.09 -1.81; Cu 3.10 1.04 -1.82; Cu 0.65 -3.21 -1.82; Cu -0.57 0.33 -3.94; Cu 1.88 3.16 -1.83; Cu -1.80 -3.21 -1.83"}, "other site 1": {"energy_over_the_lowest_site_eV": 0.013, "place": "an hcp hollow (above an atom of the second layer)", "nearest_neighbours_A": "3 Cu at 2.35", "height_over_the_clean_slab's_outermost_atom_A": 1.84, "most_displaced_atom_of_the_slab": "Cu, by 0.04 Å", "adatom's_Bader_charge_e": 0.09, "adatom's_Hirshfeld_moment_muB": 0.0, "change_in_the_work_function_eV": -0.59, "atoms_around_the_adatom_A": "Cu 0.00 0.00 0.00; Cu 0.00 -1.43 -1.87; Cu 1.24 0.72 -1.87; Cu -1.24 0.72 -1.87; Cu 2.44 -1.41 -1.82; Cu 0.00 2.82 -1.82; Cu -2.44 -1.41 -1.82; Cu 0.00 0.00 -3.96; Cu 3.67 0.71 -1.85; Cu 2.44 2.83 -1.85; Cu 1.22 -3.53 -1.85; Cu -1.22 -3.53 -1.85; Cu -2.45 2.83 -1.85; Cu -3.67 0.71 -1.85"}}, "clean_surface": {"work_function_eV": {"r²SCAN+rVV10": 5.09, "PBEsol": 5.06, "RPBE": 4.65}, "top_layer's_d_band_centre_from_the_Fermi_level_eV": {"r²SCAN+rVV10": {"Cu": -2.75}}}, "free_atom": {"moment_muB": {"r²SCAN+rVV10": 1.0, "PBEsol": 1.0, "RPBE": 1.0}}, "run_times": ["r²SCAN+rVV10 relaxation of a bulk metal in our DFT code (1 atoms): 8 s on 8 vCPUs (AMD EPYC).", "r²SCAN+rVV10 relaxation of a clean slab in our DFT code (64 atoms): 264 s on 16 vCPUs (AMD EPYC).", "search for sites and paths on the learned potential PET-MAD-S v1.6.0 (65 atoms): 135 s on 8 vCPUs (Intel Xeon).", "r²SCAN+rVV10 single points that steer the search in our DFT code, 2 runs (65 atoms): 37 to 97 s each on 16 vCPUs (AMD EPYC).", "search for sites and paths on the learned potential PET-MAD-S v1.6.0, corrected to the DFT points so far, 2 runs (65 atoms): 139 to 149 s each on 8 vCPUs (AMD EPYC, Intel Xeon).", "r²SCAN+rVV10 points that settle a minimum, and its search for lower states, in our DFT code, 2 runs (65 atoms): 326 to 341 s each on 16 vCPUs (AMD EPYC).", "r²SCAN+rVV10 points that settle a saddle, and its search for lower states, in our DFT code (65 atoms): 291 s on 16 vCPUs (AMD EPYC).", "r²SCAN+rVV10 single point of a clean slab, with the search for lower states, in our DFT code (64 atoms): 266 s on 16 vCPUs (AMD EPYC).", "r²SCAN+rVV10 states of a free atom in our DFT code (1 atoms): 31 s on 8 vCPUs (AMD EPYC).", "r²SCAN+rVV10 single points for the adatom's vibrations in our DFT code, 2 runs (65 atoms): 138 to 139 s each on 16 vCPUs (AMD EPYC).", "PBEsol relaxation of a bulk metal in our DFT code (1 atoms): 7 s on 8 vCPUs (AMD EPYC).", "PBEsol relaxation of a clean slab in our DFT code, 2 runs (64 atoms): 10 to 132 s each on 16 vCPUs (AMD EPYC).", "PBEsol single point of a clean slab, with the search for lower states, in our DFT code (64 atoms): 185 s on 16 vCPUs (AMD EPYC).", "PBEsol states of a free atom in our DFT code (1 atoms): 11 s on 8 vCPUs (AMD EPYC).", "PBEsol points that settle a minimum, and its search for lower states, in our DFT code, 2 runs (65 atoms): 111 to 170 s each on 16 vCPUs (AMD EPYC).", "PBEsol points that settle a saddle, and its search for lower states, in our DFT code (65 atoms): 136 s on 16 vCPUs (AMD EPYC).", "RPBE relaxation of a bulk metal in our DFT code (1 atoms): 6 s on 8 vCPUs (AMD EPYC).", "RPBE relaxation of a clean slab in our DFT code, 2 runs (64 atoms): 21 to 143 s each on 16 vCPUs (AMD EPYC).", "RPBE single point of a clean slab, with the search for lower states, in our DFT code (64 atoms): 202 s on 16 vCPUs (AMD EPYC).", "RPBE states of a free atom in our DFT code (1 atoms): 11 s on 8 vCPUs (AMD EPYC).", "RPBE points that settle a minimum, and its search for lower states, in our DFT code, 2 runs (65 atoms): 168 to 189 s each on 16 vCPUs (AMD EPYC).", "RPBE points that settle a saddle, and its search for lower states, in our DFT code (65 atoms): 159 s on 16 vCPUs (AMD EPYC)."]}